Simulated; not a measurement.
{"formula": "CeO2", "space_group": "Fm-3m", "property": "a dopant's or impurity's charge states, levels and formation energy", "of": {"defect": "Na on Ce's site"}, "series": ["Guests on Ce's site in CeO2 (Fm-3m)", "Na on Ce's site in different crystals"], "results": {"r²SCAN": {"method": {"name": "r²SCAN supercell at one k-point, searched from several starting structures in PBEsol, corrected for its size, and set against HSE06's band edges, with the energies of the states that are stable or nearly so from a larger supercell of 117 atoms", "program": "VASP 6.6.1 for the supercells and the alignment of the band edges, and our DFT code for the host's permittivities, gap in HSE06 and competing phases, with our own scripts for the search, the relaxations and the size correction", "known_error": "As it's run here, against 16 measured levels of s and p elements on a site (12 in Si or Ge), this method was 0.09 eV off on average, or 7% of the gap (34% at worst), where guessing mid-gap is 31% off. That passed our mark. It gave no value for 2 more. The tests of the method as it's run here weren't blind: the calculation, and our rules for which values count, were refined after results on those cases had been seen, though nothing was fitted to them. Formation energies were checked only for 8 interstitial 3d metals in Si, and were 0.43 eV (16%) from measured ones on average, and mostly too low.", "formation_energies": "They are VASP's, all lowered by 0.02 eV, which is our DFT code's difference from it on single points at a charge of −3, each with its own elements. That is because VASP's PAW files here are lighter."}, "values": {"host_band_gap_in_HSE06_eV": 3.63, "stable_charges": [1, 0, -3], "further_charges_may_be_stable": true, "transition_levels": [{"charges": "+1/0", "above_valence_band_eV": 0.74, "below_conduction_band_eV": 2.89}, {"charges": "0/-3", "above_valence_band_eV": 1.36, "below_conduction_band_eV": 2.27}], "formation_energy_with_fermi_level_at_valence_band_top_eV": {"+1": 3.3, "0": 4.04, "-1": 5.48, "-2": 7.17, "-3": 8.12}, "formation_energy_with_fermi_level_in_mid_gap_eV": 2.68, "growth_for_these_energies": {"favours_the_defect": "most", "chemical_potentials_from_elements_at_0_K_eV": {"Na": -1.89, "Ce": -8.97}, "in_equilibrium_with": ["O₂ gas at 1000 K and 1 bar", "solid Na₂CeO₃ from the Materials Project"]}, "unpaired_electrons": {"+1": 2, "0": 1, "-3": 0}, "capture_of_a_carrier": {"charge_before": 0, "captures": "electron", "zero_phonon_line_eV": 2.19, "relaxation_energy_eV": 0.8, "mean_phonon_energy_meV": 83, "huang_rhys_factor": 9.6, "classical_barrier_to_nonradiative_capture_eV": 0.61, "emission_peak_if_radiative_eV": 1.39, "emission_width_at_300_K_eV": 0.63}}, "bader_charges": {"method": "Bader's partition of r²SCAN's density in our DFT code, on VASP's structures and spins, in units of e. They are usually much smaller than formal charges.", "by_the_cell's_charge": {"+1": {"guest": 0.88, "atom_that_it_replaces": 2.41, "nearest_neighbours": [{"element": "O", "count": 8, "mean_charge": -0.93, "in_the_perfect_crystal": -1.2}]}, "0": {"guest": 0.88, "atom_that_it_replaces": 2.41, "nearest_neighbours": [{"element": "O", "count": 8, "mean_charge": -0.99, "in_the_perfect_crystal": -1.2}]}, "−3": {"guest": 0.89, "atom_that_it_replaces": 2.41, "nearest_neighbours": [{"element": "O", "count": 8, "mean_charge": -1.21, "in_the_perfect_crystal": -1.2}]}}}, "second_code": {"method": "Our DFT code repeated the stable states in r²SCAN as single points on VASP's structures and spins, with its own PAW files and its own energies of the elements. It then searched each for a lower electronic state, with the spin free and the atoms held. The structures, the band edges, any change in a larger supercell and any hydrogen-like estimate are taken from the first calculation, so those aren't checked.", "levels_above_valence_band": {"(+1/0)": {"VASP_eV": 0.74, "dft_eV": 0.78, "difference_as_percent_of_the_gap": 1.2}, "(0/−3)": {"VASP_eV": 1.36, "dft_eV": 1.37, "difference_as_percent_of_the_gap": 0.2}}, "formation_energy_from_the_elements_in_mid_gap": {"VASP_eV": 9.78, "dft_eV": 9.77, "difference_as_percent": -0.2}, "search_by_charge": {"+1": "It found no state more than 0.05 eV lower.", "0": "It found no state more than 0.05 eV lower.", "−3": "It found no state more than 0.05 eV lower."}}}, "HSE06": {"method": {"name": "HSE06 supercell at one k-point, with the atoms relaxed from where r²SCAN left them after a search in PBEsol, and corrected for its size, with r²SCAN's changes of energy in a larger supercell of 117 atoms", "program": "Our DFT code, after the semilocal runs in VASP 6.6.1, with our own scripts for the search, the relaxations and the size correction", "known_error": "As it's run here, against 18 measured levels of s and p elements on a site (13 in Si or Ge), this method was 0.08 eV off on average, or 9% of the gap (36% at worst), and mostly too high, where guessing mid-gap is 32% off. That passed our mark. The tests of the method as it's run here weren't blind: the calculation, and our rules for which values count, were refined after results on those cases had been seen, though nothing was fitted to them."}, "values": {"host_band_gap_eV": 3.63, "stable_charges": [1, 0, -3], "transition_levels": [{"charges": "+1/0", "above_valence_band_eV": 0.69, "below_conduction_band_eV": 2.94}, {"charges": "0/-3", "above_valence_band_eV": 1.58, "below_conduction_band_eV": 2.05}], "further_charges_may_be_stable": true}}, "DD-RSH-CAM": {"method": {"name": "DD-RSH-CAM supercell at one k-point, with the atoms relaxed from where r²SCAN left them after a search in PBEsol, and corrected for its size, with r²SCAN's changes of energy in a larger supercell of 117 atoms", "program": "Our DFT code, after the semilocal runs in VASP 6.6.1, with our own scripts for the search, the relaxations and the size correction", "known_error": "As it's run here, against 16 measured levels of s and p elements on a site (13 in Si or Ge), this method was 0.10 eV off on average, or 10% of the gap (42% at worst), and mostly too high, where guessing mid-gap is 31% off. That passed our mark. It gave no value for 2 more. The tests of the method as it's run here weren't blind: the calculation, and our rules for which values count, were refined after results on those cases had been seen, though nothing was fitted to them."}, "values": {"host_band_gap_eV": 5.13, "stable_charges": [1, 0, -3], "transition_levels": [{"charges": "+1/0", "above_valence_band_eV": 1.13, "below_conduction_band_eV": 4.01}, {"charges": "0/-3", "above_valence_band_eV": 2.0, "below_conduction_band_eV": 3.14}], "further_charges_may_be_stable": true}}}, "agreement": "The functionals r²SCAN, HSE06 and DD-RSH-CAM agree that this defect can turn positive (a donor level) or negative (an acceptor level), and that it is stable at a charge of +1, 0 and −3. A level counts here however deep it is, and needn't dope the crystal. Further charges may be stable in each. Of the levels that can be compared, (0/−3) differs most: r²SCAN, HSE06 and DD-RSH-CAM put it 37%, 44% and 39% of the way up their gaps, and differ by 7% of the gap. These results aren't independent: the hybrids start from r²SCAN's structures and spins, or from each other's, and try no other charge, and r²SCAN takes HSE06's band edges.", "formation_energy_from_the_elements_in_mid_gap": {"about": "The guest comes from its element at 0 K, and any atom that it replaces returns to its own, so no compound limits their chemical potentials. The Fermi level is in the middle of HSE06's gap, and each method has its own lowest charge there. The elements have r²SCAN's structures and magnetic orders in each method, but for weak moments and moves worth under 0.05 eV, and any change that r²SCAN found in a larger supercell is added in each. Unless it's noted otherwise, the r²SCAN and rev-vdW-DF2 values are VASP's, shifted by our DFT code's difference from it on single points in r²SCAN. The HSE06 value comes from the same code and supercells as its levels, with no dispersion forces. The rev-vdW-DF2 value comes from single points in VASP on r²SCAN's structures and spins, at each charge within 0.5 eV of the lowest in r²SCAN. HSE06's and rev-vdW-DF2's formation energies haven't been checked against measurements. HSE06's value rests on elemental Ce, and a hybrid is poorly suited to a metal with partly filled d bands.", "r²SCAN": {"program": "VASP, shifted towards our DFT code", "charge": -3, "energy_eV": 9.77}, "HSE06": {"program": "our DFT code", "charge": -3, "energy_eV": 10.6, "by_charge_with_fermi_level_at_valence_band_top_eV": {"+1": 10.61, "0": 11.3, "−3": 16.04}}, "rev-vdW-DF2": {"program": "VASP, shifted towards our DFT code", "charge": -3, "energy_eV": 9.06}, "agreement": {"on_the_sign": "they agree", "spread_eV": 1.54, "spread_as_percent_of_the_mean_size": 16}}, "explaining_quantities": {"about": "These are for the first supercell, and the charges that came out stable, except those whose energy is only an estimate. Each functional relaxes from the last one's structure, and stops once it's predicted to gain under 8 meV more (16 in r²SCAN, after its first step), so distances may be a few hundredths of an Å off its own minimum, or still the last one's. One k-point can split bonds that should be equal, by as much as 6% for a soft centre in a narrow gap, and so a splitting of that size doesn't show a real distortion. A guest's move off its site may be false too. Orbitals are Kohn–Sham ones at the supercell's one k-point, which misses the band edges, and count from that functional's own valence-band top with no correction for the cell's charge, so they aren't transition levels. The nearest atoms needn't all be bonded.", "host_band_edges_on_r²SCAN's_structure_with_the_mean_potentials_aligned": {"r²SCAN": {"valence_band_top_eV": 0.0, "conduction_band_bottom_eV": 2.16}, "HSE06": {"valence_band_top_eV": -0.56, "conduction_band_bottom_eV": 3.07}}, "host_static_permittivity_in_r²SCAN_principal_values": [28.2, 28.2, 28.2], "r²SCAN": {"moments_and_shares": "within VASP's atomic spheres", "nearest_atoms_of_the_replaced_atom_Å": {"O": [2.35, 2.35, 2.35, 2.35, 2.35, 2.35, 2.35, 2.35]}, "by_charge": {"+1": {"nearest_atoms_Å": {"O": [2.21, 2.21, 2.25, 2.26, 2.45, 2.48, 2.48, 2.49]}, "guest_off_its_site_Å": 0.49, "largest_move_of_a_host_atom_Å": 0.76, "the_cell's_moment_μB": 2, "moment_on_the_guest_μB": 0.0, "highest_filled_orbital": {"eV": -0.02, "percent_on_the_guest": 0}, "lowest_empty_orbital": {"eV": 0.44, "percent_on_the_guest": 0}}, "0": {"nearest_atoms_Å": {"O": [2.25, 2.25, 2.25, 2.26, 2.49, 2.52, 2.52, 2.52]}, "guest_off_its_site_Å": 0.38, "largest_move_of_a_host_atom_Å": 0.71, "the_cell's_moment_μB": 1, "moment_on_the_guest_μB": 0.0, "highest_filled_orbital": {"eV": 0.08, "percent_on_the_guest": 0}, "lowest_empty_orbital": {"eV": 1.08, "percent_on_the_guest": 0}}, "-3": {"nearest_atoms_Å": {"O": [2.49, 2.49, 2.49, 2.49, 2.49, 2.49, 2.49, 2.5]}, "guest_off_its_site_Å": 0.0, "largest_move_of_a_host_atom_Å": 0.14, "the_cell's_moment_μB": 0, "highest_filled_orbital": {"eV": -0.02, "percent_on_the_guest": 0}, "lowest_empty_orbital": {"eV": 2.24, "percent_on_the_guest": 0}}}}, "HSE06": {"moments_and_shares": "Hirshfeld's and Voronoi's, in our DFT code", "nearest_atoms_of_the_replaced_atom_Å": {"O": [2.35, 2.35, 2.35, 2.35, 2.35, 2.35, 2.35, 2.35]}, "by_charge": {"+1": {"nearest_atoms_Å": {"O": [2.18, 2.19, 2.28, 2.29, 2.51, 2.55, 2.55, 2.56]}, "guest_off_its_site_Å": 0.56, "largest_move_of_a_host_atom_Å": 0.8, "the_cell's_moment_μB": 2, "moment_on_the_guest_μB": 0.01, "highest_filled_orbital": {"eV": -0.04, "percent_on_the_guest": 0}, "lowest_empty_orbital": {"eV": 1.66, "percent_on_the_guest": 1}}, "0": {"nearest_atoms_Å": {"O": [2.26, 2.27, 2.28, 2.28, 2.54, 2.56, 2.56, 2.57]}, "guest_off_its_site_Å": 0.38, "largest_move_of_a_host_atom_Å": 0.72, "the_cell's_moment_μB": 1, "moment_on_the_guest_μB": 0.0, "highest_filled_orbital": {"eV": -0.01, "percent_on_the_guest": 0}, "lowest_empty_orbital": {"eV": 2.62, "percent_on_the_guest": 0}}, "-3": {"nearest_atoms_Å": {"O": [2.51, 2.52, 2.52, 2.52, 2.52, 2.52, 2.52, 2.52]}, "guest_off_its_site_Å": 0.0, "largest_move_of_a_host_atom_Å": 0.16, "the_cell's_moment_μB": 0, "highest_filled_orbital": {"eV": -0.08, "percent_on_the_guest": 0}, "lowest_empty_orbital": {"eV": 3.71, "percent_on_the_guest": 0}}}}, "DD-RSH-CAM": {"moments_and_shares": "Hirshfeld's and Voronoi's, in our DFT code", "nearest_atoms_of_the_replaced_atom_Å": {"O": [2.35, 2.35, 2.35, 2.35, 2.35, 2.35, 2.35, 2.35]}, "by_charge": {"+1": {"nearest_atoms_Å": {"O": [2.17, 2.17, 2.28, 2.29, 2.53, 2.57, 2.57, 2.58]}, "guest_off_its_site_Å": 0.56, "largest_move_of_a_host_atom_Å": 0.82, "the_cell's_moment_μB": 2, "moment_on_the_guest_μB": 0.01, "highest_filled_orbital": {"eV": -0.03, "percent_on_the_guest": 0}, "lowest_empty_orbital": {"eV": 2.52, "percent_on_the_guest": 1}}, "0": {"nearest_atoms_Å": {"O": [2.26, 2.26, 2.27, 2.27, 2.55, 2.58, 2.58, 2.59]}, "guest_off_its_site_Å": 0.37, "largest_move_of_a_host_atom_Å": 0.73, "the_cell's_moment_μB": 1, "moment_on_the_guest_μB": 0.0, "highest_filled_orbital": {"eV": 0.02, "percent_on_the_guest": 0}, "lowest_empty_orbital": {"eV": 3.6, "percent_on_the_guest": 0}}, "-3": {"nearest_atoms_Å": {"O": [2.53, 2.53, 2.53, 2.53, 2.53, 2.53, 2.53, 2.53]}, "guest_off_its_site_Å": 0.0, "largest_move_of_a_host_atom_Å": 0.17, "the_cell's_moment_μB": 0, "highest_filled_orbital": {"eV": -0.06, "percent_on_the_guest": 0}, "lowest_empty_orbital": {"eV": 5.15, "percent_on_the_guest": 0}}}}}, "structure": {"host": {"relaxed_in": "r²SCAN", "relaxed_by": "our DFT code", "cell": {"a": 5.438}, "sites": [["Ce", "4a", 0, 0, 0], ["O", "8c", 0.25, 0.25, 0.25]], "starting_structure": "a measured one from the Crystallography Open Database"}, "defect_in_r²SCAN": {"supercell_vectors_Å": [[-2.719, 5.438, 8.156], [8.156, 5.438, 2.719], [-8.156, 5.438, -2.719]], "the_16_nearest_atoms_from_the_guest_by_charge_Å": {"+1": [["O", -1.17, -1.17, 1.47], ["O", -1.15, -1.15, -1.49], ["O", 1.55, 1.51, 0.63], ["O", 1.55, 1.5, -0.66], ["O", -1.01, 1.74, 1.41], ["O", -0.98, 1.76, -1.45], ["O", 1.75, -1.02, -1.44], ["O", 1.75, -1.04, 1.43], ["Ce", -2.38, -2.38, 0.02], ["Ce", 0.3, -2.34, -2.69], ["Ce", -2.29, 0.42, -2.73], ["Ce", -2.37, 0.35, 2.68], ["Ce", 0.33, -2.35, 2.72], ["Ce", -2.32, 3.02, -0.04], ["Ce", 3.02, -2.33, -0.03], ["O", -3.72, -0.9, -1.35]], "0": [["O", -1.22, -1.21, 1.45], ["O", 1.52, 1.52, 0.66], ["O", -1.2, -1.2, -1.48], ["O", 1.52, 1.52, -0.69], ["O", -1.14, 1.69, 1.43], ["O", -1.12, 1.71, -1.46], ["O", 1.7, -1.15, 1.45], ["O", 1.7, -1.15, -1.46], ["Ce", -2.44, -2.43, 0.01], ["Ce", 0.24, -2.41, -2.69], ["Ce", -2.44, 0.28, 2.67], ["Ce", -2.4, 0.32, -2.72], ["Ce", 0.26, -2.42, 2.71], ["Ce", 2.95, -2.42, -0.02], ["Ce", -2.42, 2.95, -0.03], ["Ce", 0.15, 3.02, 2.71]], "-3": [["O", 1.44, 1.43, 1.44], ["O", 1.44, 1.43, -1.44], ["O", 1.44, -1.43, 1.44], ["O", 1.44, -1.43, -1.44], ["O", -1.44, 1.43, -1.44], ["O", -1.44, 1.43, 1.44], ["O", -1.44, -1.43, 1.44], ["O", -1.45, -1.43, -1.44], ["Ce", -2.69, 2.68, -0.01], ["Ce", -0.01, 2.68, 2.69], ["Ce", -2.69, -2.68, -0.01], ["Ce", -0.01, -2.69, 2.69], ["Ce", 0.01, -2.68, -2.7], ["Ce", 2.69, -2.68, 0.01], ["Ce", -2.68, 0.0, 2.69], ["Ce", 2.69, 2.69, 0.01]]}}}, "notes": {"on all the methods": ["Charges from +1 to −3 were calculated, in a supercell of 60 atoms whose images lie 10.2 Å apart. There, at one mean-value k-point, away from Γ, VASP relaxed 70 defect structures with PBEsol, and then, with r²SCAN, the best at each charge that the defect held. A relaxation stops, often at its first step in the second functional, once it is predicted to gain under 4 meV more in the first or 8 meV in the second (16 after its first step), and that gain is counted. One that runs out of steps may have up to 50 meV left. The size correction (after Kumagai and Oba) uses a static permittivity of 28. Of the structures in PBEsol, 40 began from random distortions, at charges of +1, 0, −1 and −3. Where PBEsol left other forms near the best there, the lowest few were relaxed in r²SCAN too. Next, two in PBEsol began from the best structure of a nearby charge. Last, at +1, ten in PBEsol began with two of the host's O atoms joined. That stage found no clearly lower state that is counted.", "Much of the conduction-band bottom lies on Ce, whose 4f levels r²SCAN misplaces, so the defect's levels are less sure than usual.", "Only the nearest neighbours are listed, so longer bonds may be left out.", "Every value leaves out spin–orbit coupling, which in r²SCAN narrows the host's gap by 0.07 eV (3%).", "The host was relaxed with its symmetry kept. On a coarser k-mesh that both codes took, VASP's gap with the supercell's PAW files differs from our DFT code's in HSE06 by −0.149 eV (−4.1%), and in DD-RSH-CAM by −0.248 eV (−4.8%). The conduction-band bottom is set by our DFT code's gap, so depths below it from VASP's cells would change by as much against VASP's own.", "DD-RSH-CAM's share of exact exchange comes from the electronic permittivity in r²SCAN, and wasn't made self-consistent. Fitted to the screening in the random-phase approximation on r²SCAN's bands, its inverse range is 1.46 Å⁻¹.", "The search can still miss a lower structure. In 91 settled defects of a random sample, twelve further random starting structures at each charge that they held lowered the least energy at some Fermi level by over 0.1 eV in 11, in r²SCAN's first supercell. The median of those falls was 0.4 eV (17% of the gap), and the largest 1.9 eV. Counting unstable charges too, 27 of 424 states fell by over 0.1 eV. This record's values include no such further random structures.", "To scale any error here, 0.1 eV is 2.8% of this crystal's gap in HSE06. The tests and other runs of ours that the methods' notes cite mostly used earlier builds of the programs."], "on r²SCAN": ["Aligned by the mean electrostatic potential, HSE06's valence-band top lies 0.56 eV below r²SCAN's, and its conduction-band bottom 0.91 eV above r²SCAN's, whose gap is 2.16 eV with the supercell's settings. Unless it is said below, a deep level stays put while those edges move, so its depth changes by that edge's shift.", "With r²SCAN, VASP also relaxed the states that are stable or nearly so in a larger supercell, of 117 atoms whose images lie 12.8 Å apart, and corrected them likewise. That changed their energies by +0.04 eV at +1, +0.02 eV at 0, +0.04 eV at −1, +0.03 eV at −2 and +0.22 eV at −3. The results include those changes, while the structures and the relaxation that follows a capture are the first cell's. Any other charge takes the change of the nearest one that was repeated. Counting from the valence-band top, the first cell alone gave (+1/0) at 0.76 eV; (0/−3) at 1.30 eV. A still larger cell might move the formation energy by up to as much again, either way.", "The level (0/−3) takes more than one electron at once (negative U), and there the charge −1 lies 0.08 eV higher and −2 lies 0.41 eV higher.", "At a charge of −3, it has 8 O at 2.49 Å, where Ce had 8 O at 2.35 Å. At a charge of 0, with one unpaired electron and 78% of the atoms' spin on two O, it has 8 O at 2.25 to 2.52 Å, where Ce had 8 O at 2.35 Å, and lies 0.4 Å off the site, and 2 O atoms have moved 0.7 Å towards the defect's site, and two O have formed a bond of 1.34 Å. At a charge of +1, with two unpaired electrons and 63% of the atoms' spin on two O, it has 8 O at 2.21 to 2.49 Å, where Ce had 8 O at 2.35 Å, and lies 0.5 Å off the site, and 2 O atoms have moved 0.8 Å towards the defect's site, and two O have formed a bond of 1.29 Å.", "At a charge of 0 the defect can capture an electron from the conduction-band bottom, which frees 2.19 eV. The atoms then move, by 2.1 amu^½ Å in mass-weighted distance, and give 0.80 eV to phonons, so the emission peaks at 1.39 eV. Of that relaxation, 0.22 eV is the correction for the cell's size, mostly for the ions' polarisation beyond it. The motion and its forces are only those within the cell. By the forces that set off that motion, the phonons' mean energy is 83 meV, and so the Huang–Rhys factor is 9.6. That makes the band 0.60 eV wide at half its height in the cold, and 0.63 eV at 300 K. The two states' parabolas cross 0.61 eV up, which is the classical barrier to capture without light. Any error in HSE06's gap passes into these energies. This capture is at the level (0/−1), 1.44 eV above the valence-band top and 2.19 eV below the conduction-band bottom. That isn't among the levels above, since the state at a charge of −1 misses being stable by 0.08 eV where it comes nearest. In that state, it has 8 O at 2.26 to 2.54 Å, where Ce had 8 O at 2.35 Å, and lies 0.3 Å off the site, and two O have formed a bond of 1.49 Å. Stiff modes rule the phonons' mean energy, so the Huang–Rhys factor is a lower bound. The electron is taken from its band's edge, though by this method it first traps itself in this crystal, by 0.25 eV, which would lower the zero-phonon line by as much. In our tests of an earlier version of this method in GaN, emission peaks were 0.15 to 0.9 eV too low, or 4 to 26% of its gap.", "O₂ is taken as no richer than at 1000 K and 1 bar, and all else is at 0 K. With the Fermi level less than 0.92 eV below the conduction-band bottom its energy is below zero, so it would form until it had pushed the Fermi level back.", "HSE06 often makes so wide a gap too narrow, by a few tenths of an eV or, in the widest, by over 2 eV, so levels may lie further from one edge or both than is given, and one just inside the true gap may be missed. The edges' error also passes into the formation energies of charged states, and of those with a shallow or localised carrier.", "The chemical potentials rest on energies at 0 K in r²SCAN, by our DFT code, of the elements, the host and any competing phases, each relaxed within its symmetry and searched for lower magnetic states in small cells. Those phases were picked from lists of known and predicted crystals by earlier calculations and learned potentials' estimates, so one may have been missed. Unmeasured cells that seem to be only the host with a little of the guest weren't counted.", "The potentials depend on a compound of which our lists have no measured structure. If it isn't really so stable, the defect would usually cost less.", "Between the charges +1 and 0 this Na's Bader charge changes by only 0.01 e, so the carriers that make that difference probably lie mostly on the host's atoms.", "Between the charges 0 and −3 this Na's Bader charge changes by only 0.01 e, so the carriers that make that difference probably lie mostly on the host's atoms."], "on HSE06": ["Our DFT code then relaxed the perfect cell and six of the defect's structures in HSE06, on the same lattice. The perfect cell's atoms hardly moved. The valence-band top is the perfect cell's highest level, moved by HSE06's step from its k-point to the true top, and the gap of 3.6 eV is HSE06's by our DFT code.", "At each structure's end our DFT code searched for a lower electronic state, with the net spin free. The atoms were held in that search, so it can miss a state that is lower only once they have moved. For the states that count it found none more than 0.03 eV lower.", "With r²SCAN, VASP also relaxed the states that are stable or nearly so in a larger supercell, of 117 atoms whose images lie 12.8 Å apart, and corrected them likewise. That changed their energies by +0.04 eV at +1, +0.02 eV at 0, +0.04 eV at −1, +0.03 eV at −2 and +0.22 eV at −3. HSE06 wasn't run in that cell, and its energies at those charges are given the same changes. Any other charge takes the change of the nearest one that was repeated.", "As the Fermi level rises through the gap, the defect's charge goes from +1 to 0, then −3. (+1/0) lies 0.69 eV above the valence-band top and 2.94 eV below the conduction-band bottom. (0/−3) lies 1.58 eV above the valence-band top and 2.05 eV below the conduction-band bottom. It takes more than one electron at once (negative U), and there the charge −1 lies 0.11 eV higher and −2 lies 0.54 eV higher.", "Counting from the valence-band top, the study from r²SCAN's energies, in the same gap, has (+1/0) at 0.74 eV; (0/−3) at 1.36 eV.", "At a charge of −3, it has 8 O at 2.52 Å, where Ce had 8 O at 2.35 Å. At a charge of 0, with one unpaired electron and 89% of the atoms' spin on two O, it has 8 O at 2.26 to 2.57 Å, where Ce had 8 O at 2.35 Å, and lies 0.4 Å off the site, and 2 O atoms have moved 0.7 Å towards the defect's site, and two O have formed a bond of 1.31 Å. At a charge of +1, with two unpaired electrons and 84% of the atoms' spin on two O, it has 8 O at 2.18 to 2.56 Å, where Ce had 8 O at 2.35 Å, and lies 0.6 Å off the site, and 2 O atoms have moved 0.8 Å towards the defect's site, and two O have formed a bond of 1.21 Å.", "The defect's own relaxation in HSE06 gained 0.30 eV at +1, 0.13 eV at 0, 0.08 eV at −1, 0.41 eV at −2 and 0.03 eV at −3.", "The following capture's numbers are only for information, and aren't settled, since one of its two states isn't counted as stable. At a charge of 0 the defect can capture an electron from the conduction-band bottom, which frees 1.94 eV. The atoms then move, by 2.4 amu^½ Å in mass-weighted distance, and give 1.13 eV to phonons, so the emission peaks at 0.81 eV. Of that relaxation, 0.25 eV is the correction for the cell's size, mostly for the ions' polarisation beyond it. The motion and its forces are only those within the cell. By the forces that set off that motion, the phonons' mean energy is 90 meV, and so the Huang–Rhys factor is 12. That makes the band 0.75 eV wide at half its height in the cold, and 0.78 eV at 300 K. The two states' parabolas cross 0.15 eV up, which is the classical barrier to capture without light. Any error in HSE06's gap passes into these energies. This capture is at the level (0/−1), 1.69 eV above the valence-band top and 1.94 eV below the conduction-band bottom. That isn't among the levels above, since the state at a charge of −1 misses being stable by 0.11 eV where it comes nearest. In that state, it has 8 O at 2.27 to 2.58 Å, where Ce had 8 O at 2.35 Å, and lies 0.3 Å off the site, and two O have formed a bond of 1.46 Å.", "HSE06 often makes so wide a gap too narrow, by a few tenths of an eV or, in the widest, by over 2 eV, so levels may lie further from one edge or both than is given, and one just inside the true gap may be missed.", "The search didn't go past a charge of +1, at which two O are bonded to each other. Such a state can often take a further hole, so a higher charge may be stable.", "The search can miss holes that are trapped on separate anions, and the hybrid was given a further start for them only where its notes say so, on one choice of atoms. So a state with several holes may lie lower than any here, by some tenths of an eV or more, which would move or add levels on the valence band's side."], "on DD-RSH-CAM": ["Our DFT code then relaxed the perfect cell and six of the defect's structures in DD-RSH-CAM, on the same lattice. The perfect cell's atoms hardly moved. The valence-band top is the perfect cell's highest level, moved by DD-RSH-CAM's step from its k-point to the true top, and the gap of 5.1 eV is DD-RSH-CAM's by our DFT code. DD-RSH-CAM's share of exact exchange falls from 100% at short range to 15% at long range, which is the inverse of the crystal's electronic permittivity, and is half way between at 0.3 Å. Where a band edge is made of f levels, DD-RSH-CAM's gap can be far too wide. In our tests of CeO₂ and ThO₂, whose f shells are empty, it is 5.0 and 7.3 eV, where HSE06 gives 3.6 and 6.1.", "At each structure's end our DFT code searched for a lower electronic state, with the net spin free. The atoms were held in that search, so it can miss a state that is lower only once they have moved. For the states that count it found none more than 0.03 eV lower.", "With r²SCAN, VASP also relaxed the states that are stable or nearly so in a larger supercell, of 117 atoms whose images lie 12.8 Å apart, and corrected them likewise. That changed their energies by +0.04 eV at +1, +0.02 eV at 0, +0.04 eV at −1, +0.03 eV at −2 and +0.22 eV at −3. DD-RSH-CAM wasn't run in that cell, and its energies at those charges are given the same changes. Any other charge takes the change of the nearest one that was repeated.", "As the Fermi level rises through the gap, the defect's charge goes from +1 to 0, then −3. (+1/0) lies 1.13 eV above the valence-band top and 4.01 eV below the conduction-band bottom. (0/−3) lies 2.00 eV above the valence-band top and 3.14 eV below the conduction-band bottom. It takes more than one electron at once (negative U), and there the charge −1 lies 0.20 eV higher and −2 lies 0.38 eV higher.", "Counting from the valence-band top, the study from r²SCAN's energies, in HSE06's gap of 3.6 eV, has (+1/0) at 0.74 eV; (0/−3) at 1.36 eV. That puts (+1/0) 2.89 eV and (0/−3) 2.27 eV below HSE06's conduction-band bottom.", "At a charge of −3, it has 8 O at 2.53 Å, where Ce had 8 O at 2.35 Å. At a charge of 0, with one unpaired electron and 91% of the atoms' spin on two O, it has 8 O at 2.26 to 2.59 Å, where Ce had 8 O at 2.35 Å, and lies 0.4 Å off the site, and 2 O atoms have moved 0.7 Å off their sites, and two O have formed a bond of 1.30 Å. At a charge of +1, with two unpaired electrons and 88% of the atoms' spin on two O, it has 8 O at 2.17 to 2.58 Å, where Ce had 8 O at 2.35 Å, and lies 0.6 Å off the site, and 2 O atoms have moved 0.8 Å towards the defect's site, and two O have formed a bond of 1.19 Å.", "The defect's own relaxation in DD-RSH-CAM gained 0.58 eV at +1, 0.26 eV at 0, 0.17 eV at −1, 0.68 eV at −2 and 0.07 eV at −3.", "The following capture's numbers are only for information, and aren't settled, since one of its two states isn't counted as stable. At a charge of 0 the defect can capture an electron from the conduction-band bottom, which frees 2.94 eV. The atoms then move, by 2.6 amu^½ Å in mass-weighted distance, and give 1.38 eV to phonons, so the emission peaks at 1.55 eV. Of that relaxation, 0.28 eV is the correction for the cell's size, mostly for the ions' polarisation beyond it. The motion and its forces are only those within the cell. By the forces that set off that motion, the phonons' mean energy is 98 meV, and so the Huang–Rhys factor is 14. That makes the band 0.87 eV wide at half its height in the cold, and 0.89 eV at 300 K. The two states' parabolas cross 0.44 eV up, which is the classical barrier to capture without light. Any error in DD-RSH-CAM's gap passes into these energies. This capture is at the level (0/−1), 2.20 eV above the valence-band top and 2.94 eV below the conduction-band bottom. That isn't among the levels above, since the state at a charge of −1 misses being stable by 0.20 eV where it comes nearest. In that state, it has 8 O at 2.26 to 2.61 Å, where Ce had 8 O at 2.35 Å, and lies 0.3 Å off the site, and two O have formed a bond of 1.46 Å.", "The search didn't go past a charge of +1, at which two O are bonded to each other. Such a state can often take a further hole, so a higher charge may be stable.", "The search can miss holes that are trapped on separate anions, and the hybrid was given a further start for them only where its notes say so, on one choice of atoms. So a state with several holes may lie lower than any here, by some tenths of an eV or more, which would move or add levels on the valence band's side."]}, "run_times": ["HSE06 single point, with a search for lower states, in our DFT code, 2 runs (60 atoms): 236 to 368 s each on 8 vCPUs (AMD EPYC, Intel Xeon).", "HSE06 relaxation, with a search for lower states, in our DFT code, 7 runs (60 atoms): 157 to 6,044 s each on 8 vCPUs (AMD EPYC, Intel Xeon).", "HSE06 band edges of the host in our DFT code (3 atoms): 9 s on 16 vCPUs (AMD EPYC).", "DD-RSH-CAM single point, with a search for lower states, in our DFT code, 2 runs (60 atoms): 372 to 804 s each on 8 vCPUs (AMD EPYC, Intel Xeon).", "DD-RSH-CAM relaxation, with a search for lower states, in our DFT code, 7 runs (60 atoms): 226 to 12,285 s each on 8 vCPUs (AMD EPYC, Intel Xeon).", "DD-RSH-CAM band edges of the host in our DFT code (3 atoms): 10 s on 16 vCPUs (AMD EPYC).", "HSE06 single point of a reference in our DFT code, 2 runs (1 atoms): 18 to 25 s each on 8 vCPUs (AMD EPYC).", "r²SCAN single point, with a search for lower states, in our DFT code, 4 runs (60 atoms): 41 to 238 s each on 8 vCPUs (AMD EPYC, Intel Xeon).", "r²SCAN single point of a reference in our DFT code, 2 runs (1 atoms): 3 to 4 s each on 8 vCPUs (AMD EPYC)."]}